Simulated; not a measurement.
{"formula": "Mn23C6", "space_group": "Fm-3m", "property": "dilute substitutional solute", "of": {"solute": "Si"}, "method": {"name": "r²SCAN supercell, relaxed in a fixed cell and corrected for its strain", "program": "dft", "known_error": "In pure non-magnetic metals, plain r²SCAN missed 22 measured heats of solution by 0.13 eV on average and up to 0.5, 32 changes of volume by 0.6 Å³ and up to 3.8, with transition metals' the worst, and 18 bindings with a vacancy by 0.07 eV and up to 0.2, and all three heats at saturation were 0.3 to 0.7 eV too high; no compound was checked; no magnet was checked in this functional."}, "notes": ["An element's sites are numbered in the order in which the structure lists them.", "The remaining notes are on the crystal's structure and ground state.", "A non-collinear magnetic order, of which none was calculated, may be lower.", "r²SCAN can give a metal moments that are too large, or that the real one lacks, and can choose the wrong order.", "r²SCAN's large moments on Mn made several metals' volumes over 5% too large in our tests."], "caution": "The crystal's structure or ground state is in some doubt; see the notes after the results.", "values": {"replaces": "Mn", "site": ["Mn", "4a", 0, 0, 0], "heat_of_solution_from_its_element_eV": -1.12, "chemical_potential_of_the_replaced_atom_for_that_heat_from_its_element_eV": -0.07, "heat_of_solution_at_saturation_eV": -0.21, "change_of_volume_Å3_per_solute_atom": 1.1}, "structure": {"cell": {"a": 10.651}, "sites": [["Mn", "4a", 0, 0, 0], ["Mn", "8c", 0.25, 0.25, 0.25], ["Mn", "32f", 0.384, 0.384, 0.384], ["Mn", "48h", 0, 0.1687, 0.1687], ["C", "24e", 0.2832, 0, 0]], "relaxed_in": "r²SCAN", "starting_structure": "a measured one from the Crystallography Open Database"}, "ground_state": {"method": "r²SCAN", "program": "dft", "energy_above_hull_meV_per_atom": 94, "magnetic_order": "ferrimagnetic", "kind_of_order_is_decided_in_this_method": false}, "notes_on_the_results": {"notes": ["One atom of Si took the place of one of Mn or C in a ferrimagnetic supercell of 116 atoms that repeats every 10.6 Å, and the atoms were relaxed in the fixed cell. Each of eight unlike sites was calculated.", "Its heat of solution on Mn1 is −1.12 eV, counted from Si (space group Fd-3m), so dissolving it gives off heat. By these energies the host lies above a mixture of other phases, and so can't grow in equilibrium. The conditions that those would set stand in for its growth, with a chemical potential, counted from the element at 0 K, of −0.07 eV for Mn. The heat would be −0.16 eV on Mn4, −0.03 eV on Mn2, 0.05 eV on Mn4, 0.17 eV on C, 0.19 eV on Mn4, 0.33 eV on C and 0.84 eV on Mn3. At saturation the heat on Mn1 is −0.21 eV, with chemical potentials, counted from the elements at 0 K, of −0.91 eV for Si and −0.07 eV for Mn, in equilibrium with solid Mn₄C from our own calculations, solid Mn₂C (structure by analogy) and solid Mn₃Si from our own calculations. That heat depends on how stable solid Mn₄C, solid Mn₂C and solid Mn₃Si really are, for which only a predicted structure was used. With little or no cost even then, it may dissolve far beyond the dilute limit, or form a compound that isn't listed. The host lies 94 meV per atom above its competing phases of other formulas, and is taken as level with them for the chemical potentials, which is a convention: setting them by the host and some of those phases could move a heat by many times that much.", "With the Si on Mn1, relaxing moves the nearest atoms: 12 Mn by 0.01 Å inwards on average. The Si stays on the site, and as nearest neighbours has 12 Mn at 2.44 to 2.59 Å. By the cell's stress and the host's bulk modulus, each atom of Si would swell the crystal by 1.1 Å³, or 11% of a mean atom's volume. The Si has next to no moment. It changes the crystal's net moment by +4.87 μB.", "On Mn4 the Si would change the volume by −1.0 Å³, and has 2 C at 2.28 to 2.32 Å and 10 Mn at 2.34 to 2.62 Å. On Mn2 it would change the volume by −2.5 Å³, and has 16 Mn at 2.47 to 2.94 Å. On Mn4 it would change the volume by +1.7 Å³, and has 2 C at 2.36 Å and 10 Mn at 2.37 to 2.63 Å. On C it would change the volume by +13.7 Å³, and has 8 Mn at 2.24 to 2.30 Å.", "No site between the atoms was calculated. Each cell was relaxed again after the Si had been pushed 0.3 Å off its place, so that no symmetry could hold it. That gained no more than 0.02 eV. A lower form may still have been missed. Zero-point motion and the entropy of vibrations are left out.", "The remaining notes are on the crystal's structure and ground state.", "The magnetic order is undecided, since the lowest states are too close to rank with confidence.", "In its magnetic order, a distortion strains the crystal by up to 0.4% and shifts atoms by up to 0.10 Å, which is averaged out in the structure that is given."]}, "run_times": {"this_property": ["Choice of a supercell, 2 runs: 1 s each on 16 vCPUs (Intel Xeon).", "r²SCAN single point, 9 runs (spin-polarised): from 69 s (29 atoms, 8×8×8 k-mesh) to 21 min (116 atoms, 128 k-points) on 16 vCPUs (AMD EPYC), summing to 93 min.", "r²SCAN single point, 2 runs (116 atoms, 128 k-points, spin-polarised): 11 to 18 min each on 32 vCPUs (Intel Xeon).", "r²SCAN relaxation in a fixed cell, 24 runs (116 atoms, 3×3×3 k-mesh, spin-polarised): from 3.2 min (5 steps) to 19 min (9 steps) on 16 vCPUs (AMD EPYC), summing to 4.1 h.", "Together these used 105 vCPU-hours.", "Its runs, timed or not, include those on the perfect crystal, but not any shared ones behind its elements' energies and its competing phases."]}}